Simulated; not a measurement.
{"formula": "NaVO2F2", "space_group": "P2_1", "property": "point defect", "of": {"defect": "O vacancy", "site": ["O", "2a", 0.2162, 0.0427, 0.5582]}, "method": {"name": "DD-RSH-CAM supercell at one k-point, with the atoms held where r²SCAN left them after a search in PBEsol, and corrected for its size", "program": "Our DFT code for the hybrid's energies, with VASP 6.6.1 for the search and the defect's orbitals, our DFT code for the band gap and the permittivities, and pydefect 0.10.1 for the correction", "known_error": "Seven anion vacancies' levels were 0.2 eV from measured ones on average. Those checks against measurement, and any on this hybrid's levels in the notes, took its energies from VASP, and weren't repeated with our DFT code's, which are used here."}, "notes": ["Charges from +2 to 0 were calculated, in a supercell of 72 atoms whose images lie 9.5 Å apart. There, at one mean-value k-point, away from Γ, VASP relaxed five defect structures with PBEsol, and then, with r²SCAN, the best at each charge that the defect held. A relaxation stops, often at its first step in the second functional, once it is predicted to gain under 4 meV more in the first or 8 meV in the second, and that gain is counted. One that runs out of steps may have up to 50 meV left. The size correction (after Kumagai and Oba) uses a static permittivity of 6 to 23 by axis. Of two sites it is on the one that is lowest at a charge of +2, by 0.67 eV in PBEsol. Its other charges were started only there, and on another site its levels may differ.", "The remaining notes are on the crystal's structure and ground state.", "In a chromate or an alkali metal's vanadate, the gap in r²SCAN can be too wide, as four were by 15 to 23% in our tests."], "caution": "Some of these results are doubtful; see the notes after them.", "values": {"host_band_gap_eV": 6.22, "stable_charges": [2, 1, 0], "further_charges_may_be_stable": true, "transition_levels": [{"charges": "+2/+1", "above_valence_band_eV": 3.21, "below_conduction_band_eV": 3.01}, {"charges": "+1/0", "above_valence_band_eV": null, "below_conduction_band_eV": null}]}, "structure": {"cell": {"a": 6.38, "b": 3.532, "c": 7.151, "beta": 109.55}, "sites": [["Na", "2a", 0.1294, 0, 0.2143], ["V", "2a", 0.3638, 0.0394, 0.7854], ["O", "2a", 0.2162, 0.0427, 0.5582], ["O", "2a", 0.4065, 0.5116, 0.8598], ["F", "2a", 0.1237, 0.9988, 0.8873], ["F", "2a", 0.3587, 0.4985, 0.2423]], "relaxed_in": "r²SCAN", "starting_structure": "a measured one from the Crystallography Open Database"}, "ground_state": {"method": "r²SCAN", "program": "our DFT code", "energy_above_hull_meV_per_atom": 0, "magnetic_order": "none"}, "notes_on_the_results": {"notes": ["VASP then ran DD-RSH-CAM on two of the defect's structures and on the perfect cell, with the atoms held. Those are the states that were stable in r²SCAN or might become so, and the hybrid hasn't tested any other charge. The valence-band top is the perfect cell's highest level, moved by r²SCAN's step from its k-point to the true top, and the gap of 6.2 eV is DD-RSH-CAM's by our DFT code. DD-RSH-CAM's share of exact exchange falls from 100% at short range to 31% at long range, which is the inverse of the crystal's electronic permittivity, and is half way between at 0.4 Å. Where a band edge is made of d levels whose shell isn't full, DD-RSH-CAM's gap can be far too wide: by 1 to 3 eV in the monoxides from MnO to NiO (Liu et al., 2020, J. Phys.: Condens. Matter 32, 015502). In our tests it is 0.7 eV too wide in TiO₂, whose shell is empty, and in LiCoO₂, whose cobalt has no moment, it is 6.5 eV where HSE06 gives 4.2. Our DFT code then ran each of VASP's DD-RSH-CAM supercells again, with its own PAW files, starting from VASP's spins, and sought no other spin. The hybrid's energies and forces, the potentials for its size corrections and the perfect cell's levels are all our DFT code's. VASP's runs give only the shapes and heights of the defect's orbitals, which decide whether a state counts, and the atoms' shares of the spin.", "As the Fermi level rises through the gap, the defect's charge goes from +2 to +1, then 0. (+2/+1) lies 3.21 eV above the valence-band top and 3.01 eV below the conduction-band bottom. (+1/0) isn't settled: at a charge of 0, a further electron may well be held like the one before it, but this method can't show by how much. It isn't known whether the defect can turn negative.", "At a charge of +2, its nearest V (at first 1.58 Å away) moves about 0.6 Å outwards. At a charge of +1, with one unpaired electron and 64% of the atoms' spin on one V, its nearest V (at first 1.58 Å away) moves about 0.6 Å outwards.", "At a charge of +2, DD-RSH-CAM leaves a force of 3.8 eV/Å, net of any in the perfect cell, on an atom, so that state might gain up to some tenths of an eV by relaxing. With self-interaction taken out, the study in r²SCAN traps an electron 1.42 eV from the conduction-band bottom, at a charge of +1. Methods can differ by half an eV or more on such a carrier, even on one structure.", "The study in r²SCAN has these doubts, which the hybrid hasn't tested. With the Fermi level at the conduction-band bottom, F on O's site and a distant vacancy of F together cost 1.1 eV less, so there this vacancy may turn into such a pair.", "Separate calculations, on this crystal or similar ones, suggest that, at a charge of 0, the vacancy may have a lower structure than this search found, in which an atom of another element has left its own site for the empty one. So a level may be off by some tenths of an eV. The values and notes are for the structures that were found, which may persist behind a barrier that wasn't calculated."]}, "run_times": {"this_property": ["Our DFT code, r²SCAN DFPT permittivity and Born charges with their ground state (12 atoms, 60 k-points, further k-points of its own for the field's response): 14 s on 16 vCPUs (AMD EPYC).", "Our DFT code, RPA@r²SCAN dielectric matrix at one q-point with its ground state (12 atoms, 4 k-points, 633 empty bands, 150 eV screening cutoff): 13 s on 16 vCPUs (AMD EPYC).", "Our DFT code, DD-RSH-CAM single point (12 atoms, 60 k-points): 53 s on 16 vCPUs (AMD EPYC).", "Our DFT code, DD-RSH-CAM's screened stand-in single point with band energies (12 atoms, 60 k-points, bands at 4 k-points): 72 s on 16 vCPUs (AMD EPYC).", "Our DFT code, r²SCAN single point (12 atoms, 60 k-points): 9 s on 4 vCPUs (AMD EPYC).", "Our DFT code, HSE06 single point with band energies (12 atoms, 60 k-points, bands at 4 k-points): 59 s on 16 vCPUs (AMD EPYC).", "Our DFT code, r²SCAN single point with band energies (12 atoms, 128 k-points, bands at 4 k-points): 13 s on 4 vCPUs (AMD EPYC).", "Our DFT code, r²SCAN DFPT Γ-point phonons, permittivity and Born charges with their ground state (12 atoms, 60 k-points, further k-points of its own for the field's response): 30 s on 16 vCPUs (AMD EPYC).", "pydefect, finite-size charge corrections, 13 runs: 2 to 6 s each on 4 vCPUs, summing to 44 s.", "Our DFT code, DD-RSH-CAM single point of a supercell, 3 runs (1 k-point): from 85 s (72 atoms) to 23 min (71 atoms, spin-polarised) on 4 vCPUs (Intel Xeon), summing to 32 min.", "Its runs, timed or not, include those on the perfect crystal, and the semilocal search for the defect's structures."]}}